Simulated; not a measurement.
{"formula": "La3Rh4Ge4", "space_group": "Immm", "property": "phonon spectrum", "method": {"name": "harmonic phonons by finite displacements in r²SCAN", "program": "Our DFT code for the forces and phonopy 4.13 for the interpolation, with our own scripts for the force constants and sums", "known_error": "In our tests of r²SCAN, 11 of 136 crystals with a measured structure had an imaginary mode, and in 7 crystals whose lowest mode was at 20i to 73i cm⁻¹, VASP's lay within 9 cm⁻¹ of it."}, "notes": ["The force constants are from frozen waves at 12 distinct wavevectors, on a superlattice that is at least 11 Å across. The softest waves were calculated again with more k-points.", "The electrons are smeared by 0.15 eV, which weakens any anomaly that comes from the Fermi surface.", "The zone's boundary is listed only where a wave doubles the cell.", "In a metal an imaginary mode can depend on the functional: in our test on a compound without moments, one of about 70i cm⁻¹ in r²SCAN was a real 75 in PBEsol.", "The k-points can move a metal's low modes far: in our tests a denser mesh raised one by half in one metal, and made a large imaginary one real in another.", "The dispersion's lines are in the reciprocal axes of the conventional cell, and run from Γ up to the wave that doubles the primitive cell.", "A negative frequency is an imaginary one.", "Wavevectors q are in the reciprocal axes of the conventional cell."], "caution": "Some of these results are doubtful; see the notes after them.", "values": {"has_imaginary_modes": true, "most_imaginary_frequency_cm-1": -21, "most_imaginary_at": "q = (1/2, 0, 0)", "highest_frequency_cm-1": 251, "optical_frequencies_at_gamma_cm-1": [43, 52, 67, 68, 77, 85, 89, 91, 92, 100, 101, 101, 123, 123, 126, 138, 141, 142, 148, 158, 175, 219, 219, 226, 230, 233, 237, 238, 248, 248], "frequencies_at_zone_boundary_cm-1": {"q = (1/2, 0, 1/2)": [-20, 7, 54, 68, 68, 76, 77, 78, 84, 84, 88, 89, 107, 109, 112, 114, 122, 130, 130, 134, 137, 160, 166, 173, 215, 215, 216, 222, 222, 223, 229, 239, 240], "q = (0, 0, 1)": [25, 28, 28, 31, 58, 60, 72, 74, 82, 86, 90, 92, 93, 99, 105, 114, 123, 128, 138, 142, 149, 156, 158, 170, 216, 220, 226, 229, 233, 237, 238, 246, 249], "q = (1/2, 1/2, 0)": [47, 60, 72, 74, 78, 80, 83, 84, 89, 95, 97, 103, 108, 109, 115, 118, 124, 128, 143, 149, 149, 159, 161, 184, 208, 208, 212, 217, 220, 220, 228, 250, 251], "q = (0, 1/2, 1/2)": [64, 66, 73, 78, 79, 79, 83, 84, 88, 101, 105, 106, 110, 112, 115, 115, 128, 132, 136, 138, 142, 167, 168, 192, 206, 206, 213, 219, 235, 235, 237, 240, 240]}, "dispersion_cm-1": {"(ζ, 0, 0)": {"ζ = 0": [0, 0, 0, 43, 52, 67, 68, 77, 85, 89, 91, 92, 100, 101, 101, 123, 123, 126, 138, 141, 142, 148, 158, 175, 219, 219, 226, 230, 233, 237, 238, 248, 248], "ζ = 1/2": [-21, 10, 54, 68, 68, 75, 77, 79, 83, 85, 88, 89, 107, 109, 112, 114, 122, 129, 130, 135, 135, 159, 166, 174, 215, 215, 216, 222, 222, 223, 229, 239, 240], "ζ = 1": [25, 28, 28, 31, 58, 60, 72, 74, 82, 86, 90, 92, 93, 99, 105, 114, 123, 128, 138, 142, 149, 156, 158, 170, 216, 220, 226, 229, 233, 237, 238, 246, 249]}, "(0, ζ, 0)": {"ζ = 0": [0, 0, 0, 43, 52, 67, 68, 77, 85, 89, 91, 92, 100, 101, 101, 123, 123, 126, 138, 141, 142, 148, 158, 175, 219, 219, 226, 230, 233, 237, 238, 248, 248], "ζ = 1/2": [64, 66, 73, 78, 78, 79, 83, 85, 87, 101, 105, 106, 110, 112, 115, 115, 128, 132, 135, 138, 142, 167, 168, 191, 205, 206, 213, 219, 235, 235, 237, 239, 240], "ζ = 1": [25, 28, 28, 31, 58, 60, 72, 74, 82, 86, 90, 92, 93, 99, 105, 114, 123, 128, 138, 142, 149, 156, 158, 170, 216, 220, 226, 229, 233, 237, 238, 246, 249]}, "(0, 0, ζ)": {"ζ = 0": [0, 0, 0, 43, 52, 67, 68, 77, 85, 89, 91, 92, 100, 101, 101, 123, 123, 126, 138, 141, 142, 148, 158, 175, 219, 219, 226, 230, 233, 237, 238, 248, 248], "ζ = 1/2": [13, 15, 31, 38, 43, 70, 73, 78, 81, 86, 91, 93, 98, 99, 103, 119, 123, 126, 140, 143, 148, 148, 158, 173, 217, 220, 226, 229, 233, 237, 238, 247, 249], "ζ = 1": [25, 28, 28, 31, 58, 60, 72, 74, 82, 86, 90, 92, 93, 99, 105, 114, 123, 128, 138, 142, 149, 156, 158, 170, 216, 220, 226, 229, 233, 237, 238, 246, 249]}}, "density_of_states": {"bin_width_cm-1": 20, "percent_of_modes": [0, 2, 5, 14, 14, 13, 10, 9, 4, 1, 11, 12, 5], "percent_imaginary": 0.1}, "mean_frequency_cm-1": null, "zero_point_energy_meV_per_atom": null, "vibrational_entropy_J_per_K_mol_atoms": null, "isochoric_heat_capacity_J_per_K_mol_atoms": null}, "structure": {"cell": {"a": 4.19, "b": 4.246, "c": 25.354}, "sites": [["La", "2a", 0, 0, 0], ["La", "4j", 0.5, 0, 0.3556], ["Rh", "4i", 0, 0, 0.2498], ["Rh", "4j", 0.5, 0, 0.1006], ["Ge", "4i", 0, 0, 0.4506], ["Ge", "4j", 0.5, 0, 0.1989]], "relaxed_in": "r²SCAN", "starting_structure": "a calculated one from the Materials Project"}, "ground_state": {"method": "r²SCAN", "program": "our DFT code", "energy_above_hull_meV_per_atom": 0, "magnetic_order": "none"}, "notes_on_the_results": {"notes": ["There are imaginary modes at 2 of the 12 wavevectors that were calculated. The lowest calculated mode is 21i cm⁻¹ at q = (1/2, 0, 0). It has 88% of its kinetic energy on Rh and 11% on Ge, and moves the atoms mostly along a. Rh moves furthest. So the crystal, as calculated, would probably distort at 0 K, unless zero-point motion prevents it. Heat can make such a structure stable, which harmonic phonons can't show.", "The sums over the modes don't count as values, since they need every mode to be real. With every imaginary mode taken as a real one of the same size, the sums over the zone give a mean frequency of 138 cm⁻¹, a zero-point energy of 25.6 meV per atom, and at 298 K an entropy of 38.7 and a heat capacity of 23.9 J/(K·mol of atoms). The lowest gap in the spectrum runs from 192 to 205 cm⁻¹."]}, "run_times": {"this_property": ["Our DFT code, r²SCAN single point, 135 runs: from 16 s (11 atoms, 480 k-points) to 11 min (44 atoms, 256 k-points) on 16 vCPUs, summing to 7.0 h.", "phonopy, phonon spectrum and thermal properties from given force constants (11 atoms): 2 s on 4 vCPUs (AMD EPYC).", "phonopy, phonon density of states from given force constants (11 atoms): 2 s on 4 vCPUs (AMD EPYC).", "phonopy, phonon dispersion from given force constants (11 atoms): 1 s on 4 vCPUs (AMD EPYC).", "Together these used 111 vCPU-hours."]}}